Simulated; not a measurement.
{"formula": "Mg4Pd15Te", "space_group": "P4/mmm", "property": "optical response and colour of a metal", "method": {"name": "r²SCAN", "program": "dft", "known_error": "In our tests on 21 metals, its reflectance near 633 nm missed the measured one by 4 percentage points in the median, but by 19 to 28 in copper, TiN and AuAl₂, and in an earlier test by 38 in VN."}, "notes": ["The spectrum is that of independent particles, without local fields or spin–orbit coupling. The free electrons' damping isn't calculated, but taken as 0.1 eV. The transitions between bands are smeared by 0.1 eV, and their lifetimes, which would smooth peaks and dips, are left out.", "A reflectance is a flat surface's at normal incidence, and the colour is that of its mirror reflection in daylight. They and ε are means over polarisations. The film is free-standing and has that mean ε, and the sunlight is AM1.5G. The sphere is far smaller than the wavelength, and a value for a range is a mean over photon energy.", "The lowest plasmon is taken as the first energy at which ε₁ rises through zero with an ε₂ under 2, or under 5 if that zero is sharp."], "structure": {"cell": {"a": 3.957, "c": 19.763}, "sites": [["Mg", "2g", 0, 0, 0.2053], ["Mg", "2g", 0, 0, 0.4012], ["Pd", "1c", 0.5, 0.5, 0], ["Pd", "2e", 0, 0.5, 0.5], ["Pd", "2h", 0.5, 0.5, 0.2041], ["Pd", "2h", 0.5, 0.5, 0.4022], ["Pd", "4i", 0, 0.5, 0.1046], ["Pd", "4i", 0, 0.5, 0.3034], ["Te", "1a", 0, 0, 0]], "relaxed_in": "r²SCAN", "starting_structure": "a calculated one from the Alexandria database"}, "values": {"unscreened_plasma_energy_of_free_electrons_eV": 3.66, "least_unscreened_plasma_energy_over_polarisations_eV": 3.27, "polarisation_of_plasmon_and_onset": "across c", "lowest_plasmon_eV": null, "interband_onset_eV": null, "reflectance_percent": {"450 nm": 60, "550 nm": 61, "633 nm": 59, "650 nm": 60}, "permittivity_at_633_nm": {"ε1": -5.1, "ε2": 20}, "interband_ε2": {"0.5 eV": 117, "0.75 eV": 56, "1 eV": 38, "1.25 eV": 27, "1.5 eV": 25, "2 eV": 20, "3 eV": 11, "5 eV": 4.9}, "plasmonic_quality_−ε1/ε2_at_633_nm": 0.25, "colour_CIELAB": {"L*": 82, "a*": 0, "b*": 0, "C*": 0}, "sunlight_absorbed_by_an_opaque_piece_percent": 34, "daylight_through_a_10_nm_film_percent": 22, "width_of_hyperbolic_range_eV": 0.0, "absorption_of_a_small_sphere_in_water_um2_per_um3": {"400 to 700 nm": 16, "700 to 1350 nm": 5.0}, "mean_interband_ε2_from_800_to_2500_nm": 46}, "ground_state": {"method": "r²SCAN", "program": "dft", "energy_above_hull_meV_per_atom": 35, "magnetic_order": "none"}, "notes_on_the_results": {"notes": ["The free electrons' plasma energy is 3.66 eV (3.8 across c and 3.3 along c). The plasmon is given for light polarised across c, where the crystal conducts best. That polarisation's ε₁ first rises through zero at 7.09 eV, but with an ε₂ of 3.0 that is too damped to count as a plasmon. With such a loss a zero counts only if its width is under a fifth of its energy, and this one's width is more than that energy. That polarisation has no plasmon up to 24 eV.", "For light polarised across c, the ε₂ of the transitions between bands is already over 1 at 0.3 eV, the lowest energy that is looked at, so no onset is given.", "The absorption of a small sphere of it in water has no strong, clear peak between 0.5 and 5 eV, but rises to 104 μm² per μm³ by 5 eV. The sphere's plasmon needs ε₁ near −3.5 and a small ε₂."]}, "run_times": {"this_property": ["r²SCAN single point with independent-particle optics (20 atoms, 256 k-points, 128-point k-mesh for the optics, 335 bands, k·p interpolation between the k-points): 6.4 min on 4 vCPUs (Intel Xeon)."]}}